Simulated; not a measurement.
{"formula": "Sn3Se2S", "space_group": "Immm", "property": "optical response and colour of a metal", "method": {"name": "r²SCAN+rVV10", "program": "dft", "known_error": "In our tests on 21 metals, its reflectance near 633 nm missed the measured one by 4 percentage points in the median, but by 19 to 28 in copper, TiN and AuAl₂, and in an earlier test by 38 in VN."}, "notes": ["The spectrum is that of independent particles, without local fields or spin–orbit coupling. The free electrons' damping isn't calculated, but taken as 0.1 eV. The transitions between bands are smeared by 0.1 eV, and their lifetimes, which would smooth peaks and dips, are left out.", "A reflectance is a flat surface's at normal incidence, and the colour is that of its mirror reflection in daylight. They and ε are means over polarisations. The film is free-standing and has that mean ε, and the sunlight is AM1.5G. The sphere is far smaller than the wavelength, and a value for a range is a mean over photon energy.", "The remaining notes are on the crystal's structure and ground state.", "The ground state's two gaps alone don't show whether spin–orbit coupling has inverted the bands."], "caution": "Some of these results are doubtful; see the notes after them.", "values": {"unscreened_plasma_energy_of_free_electrons_eV": null, "polarisation_of_plasmon_and_onset": "none, as they are those of the mean ε", "lowest_plasmon_eV": null, "interband_onset_eV": null, "reflectance_percent": {"450 nm": 67, "550 nm": 60, "633 nm": 59, "650 nm": 59}, "permittivity_at_633_nm": {"ε1": 17, "ε2": 37}, "interband_ε2": {"0.5 eV": 21, "0.75 eV": 17, "1 eV": 19, "1.25 eV": 23, "1.5 eV": 26, "2 eV": 37, "3 eV": 19, "5 eV": 4.8}, "colour_CIELAB": {"L*": 82, "a*": 0, "b*": -5, "C*": 5}, "sunlight_absorbed_by_an_opaque_piece_percent": 43, "daylight_through_a_10_nm_film_percent": 11, "width_of_hyperbolic_range_eV": 0.0, "absorption_of_a_small_sphere_in_water_um2_per_um3": {"400 to 700 nm": 8.3, "700 to 1350 nm": 2.3}, "mean_interband_ε2_from_800_to_2500_nm": 21}, "structure": {"cell": {"a": 4.182, "b": 5.924, "c": 12.55}, "sites": [["Sn", "2a", 0, 0, 0], ["Sn", "4i", 0, 0, 0.3397], ["Se", "4j", 0.5, 0, 0.1688], ["S", "2d", 0.5, 0, 0.5]], "relaxed_in": "r²SCAN+rVV10", "starting_structure": "a calculated one from the Alexandria database"}, "ground_state": {"method": "r²SCAN+rVV10", "program": "dft", "energy_above_hull_meV_per_atom": 63, "magnetic_order": "none"}, "notes_on_the_results": {"notes": ["In this method it is a semimetal, whose few free carriers depend on how the Fermi level is smeared. Their plasma energy comes out about 0.5 eV, which is too rough to count as a value, and the plasmon gets none either.", "Up to 8 eV, the mean ε₂ of the transitions between bands has local peaks of 37 at 2.3 eV and 5.0 at 7.4 eV. It is already over 1 at 0.3 eV, the lowest energy that is looked at, so no onset is given.", "The absorption of a small sphere of it in water has no strong, clear peak between 0.5 and 5 eV, but rises to 100 μm² per μm³ by 5 eV. The sphere's plasmon needs ε₁ near −3.5 and a small ε₂.", "From 7.20 eV to 7.31 eV, ε₁ is negative for one polarisation and positive for another. But to count as hyperbolic it has to be larger in size than ε₂ in both, and no such range is 0.05 eV wide. Within that stretch it comes nearest at 7.24 eV, where ε is −0.10 + 3.8i along a, 0.13 + 3.9i along b and −0.04 + 3.9i along c.", "The remaining notes are on the crystal's structure and ground state.", "The ground state's bands, in r²SCAN+rVV10, touch or overlap only slightly, and that functional can close a real gap."]}, "run_times": {"this_property": ["r²SCAN+rVV10 single point with independent-particle optics (6 atoms, 192 k-points, 96-point k-mesh for the optics, 84 bands, k·p interpolation between the k-points): 59 s on 4 vCPUs (AMD EPYC)."]}}